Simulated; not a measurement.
{"reaction": "Pd(mmp)2 → Pd(mmp) + mmp", "what": "Loss of mmp from bis(1-methoxy-2-methyl-2-propoxo)palladium as a radical, in the gas", "ligands": {"mmp": "1-methoxy-2-methyl-2-propoxo"}, "about": "Each species is calculated as one uncharged molecule in vacuum, in its lowest form found, whatever its form in a real solid, liquid or vapour. Molecules are chosen to fill series, and some have never been made.", "series": ["Loss of mmp from M(mmp)2 as a radical, in the gas", "Loss of X from PdX2 as a radical, in the gas"], "method": {"program": "The DFT code, in Gaussian basis sets, with all electrons and scalar relativity (X2C).", "structures": "Shapes, conformers and spins were searched with the learned potential OrbMol-v2. The lowest few of each spin were then relaxed in PBE0-D3(BJ), which also gave the harmonic vibrations. That used x2c-TZVPPall on C and H, and the energies' basis on other atoms.", "energies": "Single points on those structures, each with a search for lower electronic states, in x2c-TZVPPall (quadruple zeta from K on) with added diffuse functions, and with no counterpoise correction. Open shells are unrestricted, and so is a singlet where that lowers it. Each species has the spin that is lowest in ωB97M-V, which is the main method. ωB97M(2) is a double hybrid. Its second-order term can fail badly for a partly filled d shell, above all in the first row.", "CCSD(T)": "On restricted Hartree–Fock orbitals, in x2c-TZVPPall, plus MP2's change on going to x2c-QZVPPall with added diffuse functions. Hf to Hg instead have cc-pwCVTZ-PP and cc-pwCVQZ-PP, with core potentials. The valence is correlated, with any shells just under it, and the rest is frozen. It isn't extrapolated to a complete basis.", "thermal_terms": "An ideal gas at 1 bar, of rigid rotors with PBE0-D3(BJ)'s unscaled harmonic vibrations. The entropy of modes under about 100 cm⁻¹ is damped by Grimme's formula. Only one conformer counts, so entropies and free energies of floppy molecules are rough. All the methods share these terms, and the spin–orbit shift.", "charges_and_bond_orders": "Intrinsic charges and spin populations come from the DFT code's own form of intrinsic atomic orbitals, and bond orders are Wiberg–Mayer indices in similar orbitals.", "spin_orbit_coupling": "Its shift is that of self-consistent two-component PBE0, in a triple-zeta basis with spin–orbit core potentials on heavy atoms. A light degenerate radical has its first-order lowering instead, and a free F, Cl or Br atom has its hydride's shift plus that lowering (an atom's from the DFT code's built-in PBE atom)."}, "check_against_measurements": "This reaction counts as unchecked, as the check had too few cases like it. On 30 measured transition metals' bond enthalpies (nearly all to F, Cl or methyl, and none of them to Zr or Hf), ωB97M-V is off by a mean of 18 kJ/mol (4.8%), and passes the marks that were set beforehand.", "check_of_the_search": "Of 139 random reactions that were searched again, with 2.5 times the effort and other random starts, 0 of 263 species and 2 of 32 saddles came out over 4 kJ/mol lower. The largest fall in a barrier was 41 kJ/mol (13%). The reaction enthalpies moved by a mean of 0.1 kJ/mol (0.04%). That leaves out 1 whose repeat hadn't ended.", "doubts": ["Some of these results are doubtful; see the notes after them."], "products_less_reactants": {"enthalpy_at_298_K_kJ_per_mol": {"ωB97M-V": 308.5, "PBE0-D3(BJ)": 298.5, "r²SCAN-D4": 322.1, "ωB97M(2)": 347.3, "CCSD(T)": 354.9}, "agreement": "The 5 values agree on its sign. They span 56 kJ/mol, or 18% of ωB97M-V's.", "its_parts_kJ_per_mol": {"ωB97M-V electronic energy": 320.9, "spin–orbit shift": -0.3, "PBE0-D3(BJ) zero-point energy": -14.9, "heating to 298 K": 2.9}, "PBE0-D3(BJ)_entropy_at_298_K_J_per_mol_K": 245, "ωB97M-V_Gibbs_energy_at_1_bar_kJ_per_mol": {"298 K": 236, "500 K": 185, "700 K": 135}, "D3(BJ)_dispersion's_part_of_PBE0's_value_kJ_per_mol": 20.4}, "the_broken_bond_in_PBE0-D3(BJ)": {"ligand": "mmp", "binds": "by 2 of its 2 possible donor atoms", "distances_Å": {"Pd–O": [1.971, 2.042]}, "sum_of_those_bonds'_orders": 0.8, "ligand's_intrinsic_charge_e": -0.42, "ligand's_Bader_charge_e": -0.46, "electronic_energy_to_part_the_unrelaxed_fragments_kJ_per_mol": 356, "their_relaxation_afterwards_kJ_per_mol": {"the rest": -21, "the ligand": -23}}, "ceilings_on_the_rate": {"method": "A rough ceiling, as no path was searched: the equilibrium constant, times the rate at which the two products would rejoin if every collision of hard spheres 5 Å across did so, and at most kT/h. A barrier to rejoining, a change of spin or the need to line up makes the real rate lower, perhaps by powers of ten. It's the forward rate alone, in the high-pressure limit, so a small molecule at a reactor's pressure can be far slower, and a surface far faster. The rates aren't checked against measurements, and an error of 10 kJ/mol changes one 8-fold at 300 °C. The methods share their entropies, whose error can be tenfold too, and isn't in the spread.", "200 °C": {"log10_of_the_rate_per_s": {"ωB97M-V": -11.5, "PBE0-D3(BJ)": -10.4, "r²SCAN-D4": -13.0, "ωB97M(2)": -15.8, "CCSD(T)": -16.6}, "spread_across_methods_in_powers_of_ten": 6.2, "in_ωB97M-V": {"set_by": "the products' parting", "ΔH_kJ_per_mol": 307, "log10_of_the_prefactor_of_exp(−ΔH/RT)_per_s": 22.4}}, "300 °C": {"log10_of_the_rate_per_s": {"ωB97M-V": -5.6, "PBE0-D3(BJ)": -4.7, "r²SCAN-D4": -6.8, "ωB97M(2)": -9.1, "CCSD(T)": -9.8}, "spread_across_methods_in_powers_of_ten": 5.1, "in_ωB97M-V": {"set_by": "the products' parting", "ΔH_kJ_per_mol": 306, "log10_of_the_prefactor_of_exp(−ΔH/RT)_per_s": 22.3}}, "400 °C": {"log10_of_the_rate_per_s": {"ωB97M-V": -1.4, "PBE0-D3(BJ)": -0.7, "r²SCAN-D4": -2.5, "ωB97M(2)": -4.4, "CCSD(T)": -5.0}, "spread_across_methods_in_powers_of_ten": 4.4, "in_ωB97M-V": {"set_by": "the products' parting", "ΔH_kJ_per_mol": 305, "log10_of_the_prefactor_of_exp(−ΔH/RT)_per_s": 22.2}}}, "species": [{"species": "Pd(mmp)2", "name": "bis(1-methoxy-2-methyl-2-propoxo)palladium", "formula": "C10H22O4Pd", "spin": "singlet", "spins_tried": ["singlet", "triplet"], "starts_relaxed": {"by the learned potential": 38, "by DFT, until clearly higher": 4}, "in_PBE0-D3(BJ)": {"bonds_to_the_centre": [{"ligand": "mmp", "count": 2, "binds": "by 2 of its 2 possible donor atoms", "distances_Å": {"Pd–O": [1.971, 2.042]}, "sum_of_those_bonds'_orders": 0.8, "ligand's_intrinsic_charge_e": -0.42}], "angles_degrees": {"O–Pd–O": [83, 97, 176, 177]}, "centre's_charge_e": {"intrinsic": 0.83, "Bader": 0.93}, "dipole_moment_D": 1.08, "highest_filled_level_eV": -5.47, "orbital_gap_eV": 4.35, "zero_point_energy_kJ_per_mol": 838.4, "entropy_at_298_K_J_per_mol_K": 565, "strongest_harmonic_infrared_bands_[cm⁻¹,km/mol]": [[674, 154], [990, 265], [1125, 196], [1208, 186], [3032, 141]], "atoms_Å": "Pd 0.000 0.000 0.000; O 1.036 0.578 -1.574; C 2.335 0.915 -1.197; C 2.385 2.308 -0.566; C 3.227 0.867 -2.431; C 2.827 -0.131 -0.201; O 1.846 -0.207 0.848; C 2.049 -1.259 1.779; H 3.404 2.597 -0.292; H 1.997 3.034 -1.281; H 1.761 2.347 0.329; H 2.859 1.590 -3.160; H 4.266 1.111 -2.197; H 3.186 -0.124 -2.887; H 2.887 -1.109 -0.690; H 3.792 0.119 0.253; H 1.182 -1.264 2.436; H 2.123 -2.218 1.258; H 2.966 -1.068 2.340; O -1.030 -0.722 1.517; C -2.357 -0.302 1.440; C -2.512 1.141 1.926; C -3.213 -1.235 2.287; C -2.808 -0.416 -0.014; O -1.850 0.307 -0.808; C -2.009 0.161 -2.211; H -2.152 1.207 2.953; H -3.554 1.472 1.898; H -1.915 1.819 1.314; H -3.097 -2.265 1.946; H -4.271 -0.964 2.256; H -2.873 -1.181 3.322; H -2.793 -1.466 -0.325; H -3.797 0.014 -0.199; H -2.951 0.624 -2.514; H -2.007 -0.897 -2.486; H -1.161 0.663 -2.673"}}, {"species": "Pd(mmp)", "name": "(1-methoxy-2-methyl-2-propoxo)palladium", "formula": "C5H11O2Pd", "spin": "doublet", "⟨S²⟩_in_ωB97M-V": 0.753, "spins_tried": ["doublet", "quartet"], "starts_relaxed": {"by the learned potential": 30, "by DFT, until clearly higher": 2}, "in_PBE0-D3(BJ)": {"bonds_to_the_centre": [{"ligand": "mmp", "count": 1, "binds": "by 2 of its 2 possible donor atoms", "distances_Å": {"Pd–O": [1.991, 2.322]}, "sum_of_those_bonds'_orders": 0.81, "ligand's_intrinsic_charge_e": -0.49}], "angles_degrees": {"O–Pd–O": [80]}, "centre's_charge_e": {"intrinsic": 0.49, "Bader": 0.5}, "centre's_intrinsic_spin_population": 0.74, "dipole_moment_D": 3.68, "highest_filled_level_eV": -5.66, "orbital_gap_eV": 3.6, "zero_point_energy_kJ_per_mol": 414.9, "entropy_at_298_K_J_per_mol_K": 427, "strongest_harmonic_infrared_bands_[cm⁻¹,km/mol]": [[987, 60], [1150, 124], [1202, 58], [3011, 100], [3138, 58]], "atoms_Å": "Pd 0.000 0.000 0.000; O -1.031 0.141 1.697; C -2.275 0.721 1.481; C -2.847 1.121 2.838; C -3.227 -0.249 0.778; C -2.117 1.995 0.649; O -1.499 1.671 -0.595; C -1.201 2.810 -1.365; H -3.829 1.591 2.744; H -2.168 1.809 3.344; H -2.946 0.229 3.456; H -2.833 -0.528 -0.202; H -3.317 -1.155 1.379; H -4.222 0.181 0.638; H -3.085 2.469 0.445; H -1.476 2.699 1.193; H -0.752 2.471 -2.297; H -0.500 3.469 -0.841; H -2.115 3.371 -1.590"}}, {"species": "mmp", "name": "1-methoxy-2-methyl-2-propoxyl radical", "formula": "C5H11O2", "smiles": "COCC(C)(C)[O]", "spin": "doublet", "⟨S²⟩_in_ωB97M-V": 0.755}], "notes_on_the_results": {"doubts": ["ωB97M-V's reaction energy is 46 kJ/mol below CCSD(T)'s 367 (both electronic), so the main value is unsure."]}, "run_times": ["search over shapes, conformers and spins, with the learned potential OrbMol-v2, 3 runs (18 to 37 atoms): 52 to 379 s each on 4 vCPUs (AMD EPYC).", "PBE0-D3(BJ) relaxations and vibrations, in the DFT code (37 atoms): 1,604 s on 16 vCPUs (AMD EPYC).", "single points in four functionals, with PBE0's charges and bond orders, in the DFT code (37 atoms): 930 s on 16 vCPUs (AMD EPYC).", "PBE0-D3(BJ) relaxations and vibrations, in the DFT code, 2 runs (18 to 19 atoms): 111 to 465 s each on 8 vCPUs (AMD EPYC).", "single points in four functionals, with PBE0's charges and bond orders, in the DFT code, 2 runs (18 to 19 atoms): 78 to 467 s each on 8 vCPUs (AMD EPYC).", "PBE0 single points without and with spin–orbit coupling, in the DFT code (37 atoms): 79 s on 16 vCPUs (AMD EPYC).", "CCSD(T) in a triple-zeta basis, and MP2 in a quadruple-zeta one, in the DFT code, 2 runs (19 to 37 atoms): 88 to 133 s each on one H200.", "PBE0 single points without and with spin–orbit coupling, in the DFT code (19 atoms): 116 s on 8 vCPUs (AMD EPYC).", "PBE0 single points without and with spin–orbit coupling, in the DFT code (18 atoms): 130 s on 4 vCPUs (AMD EPYC).", "CCSD(T) in a triple-zeta basis, and MP2 in a quadruple-zeta one, in the DFT code (18 atoms): 1,728 s on 16 vCPUs (AMD EPYC).", "PBE0-D3(BJ) single points of the two unrelaxed fragments, in the DFT code (19 atoms): 19 s on 16 vCPUs (AMD EPYC)."]}